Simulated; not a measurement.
{"formula": "Na3Ag3CoCl8", "space_group": "R-3m", "property": "altermagnetism and spin splitting", "method": {"name": "r²SCAN+U (U = 2.3 eV on Co)", "program": "dft", "known_error": "Its classing of a given order agreed with a second analysis for all 137 antiferromagnets in our tests, so it is as sure as the calculated order and structure."}, "notes": ["These values belong to the calculated collinear order, which may well not be the real one, and another order would have others.", "The remaining notes are on the crystal's structure and ground state.", "In our tests on five chlorides and bromides, the gap in r²SCAN with a U was up to 1.5 eV too narrow.", "r²SCAN+U can choose the wrong magnetic order, or give one to a crystal that really has none."], "caution": "The crystal's structure or ground state is in some doubt; see the notes after the results.", "values": {"is_altermagnet": false, "largest_spin_moment_within_a_sphere_μB": 2.7}, "structure": {"cell": {"a": 7.9, "c": 18.893}, "sites": [["Na", "9d", 0.5, 0, 0.5], ["Ag", "9e", 0.5, 0, 0], ["Co", "3b", 0, 0, 0.5], ["Cl", "6c", 0, 0, 0.25], ["Cl", "18h", 0.1492, 0.8508, 0.5753]], "relaxed_in": "r²SCAN+U (U = 2.3 eV on Co)", "starting_structure": "a calculated one from the Alexandria database"}, "ground_state": {"method": "r²SCAN+U", "program": "dft", "energy_above_hull_meV_per_atom": 12, "magnetic_order": "antiferromagnetic", "kind_of_order_is_decided_in_this_method": false}, "notes_on_the_results": {"notes": ["In the calculated order, spins are opposed in 2/3 of the Co–Co pairs at 7.78 Å and in 2/3 at 7.90 Å. The real crystal's pattern can be another.", "It isn't an altermagnet, since a translation takes one spin's atoms to the other's, which makes the two spins' bands the same at every k-point. None of the orders that were searched is one.", "The remaining notes are on the crystal's structure and ground state.", "The magnetic order is undecided, since the lowest states are too close to rank with confidence. The spins lie 7.8 Å or more apart and hardly couple, so they would be paramagnetic at all but the lowest temperatures."]}}